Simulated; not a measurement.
{"formula": "RbNaF2", "space_group": "P4/nmm", "property": "relaxed structure and formation energy", "method": {"name": "r²SCAN", "program": "dft", "known_error": "On oxides and halides in our tests, it missed measured formation enthalpies by 0.07 eV per atom and volumes by 1% on average. Its competing phases and elements may have used any of our builds. Put on one zero, their energies agreed within 0.13 meV per atom in nine of ten, but about one magnetic run in fifty ended in another state."}, "notes": ["A learned potential took the relaxation's first steps, and DFT finished it. No distortion of lower symmetry was looked for, except any that an order of spins or orbitals brings, so the crystal may be unstable against one.", "The hull is built from a list of measured and predicted phases of these elements, in the same method. Most of those were relaxed by a learned potential and then loosely by DFT, which in a few left the potential's cell as it was.", "A label such as F1 counts that element's sites, in the structure's order.", "The formation energy is relative to bcc Rb, bcc Na and F₂ molecules.", "The gap of a halide in r²SCAN is typically 25 to 35% too narrow, by our tests."], "values": {"formation_energy_eV_per_atom": -2.865, "energy_above_hull_meV_per_atom": 46, "cohesive_energy_eV_per_atom": 3.76, "band_gap_eV": 6.46, "gap_is_direct": false, "least_direct_gap_eV": 6.48, "density_g_per_cm3": 3.4, "volume_Å3_per_atom": 17.88, "magnetic_order": "none", "dimensions_of_bonding": 3, "is_polar": false, "nearest_neighbours_Å": {"Na–F": 2.18, "Rb–F": 2.71}, "neighbours": {"Rb": "5 F (1 at 2.71 and 4 at 2.96 Å) [4 more F at 3.37 Å]", "Na": "5 F (1 at 2.18 and 4 at 2.20 Å) [NaF₅ square pyramid]", "F1": "4 Na at 2.20 Å", "F2": "1 Na at 2.18 Å and 5 Rb (1 at 2.71 and 4 at 2.96 Å)"}, "shortest_distances_of_other_pairs_Å": {"Na–Na": 3.26, "Rb–Na": 3.35}, "lowest_mixture_of_other_formulas": [{"formula": "NaF", "space_group": "Fm-3m", "share_of_atoms": 0.5, "formation_energy_eV_per_atom": -2.951, "structure_is_from": "the Materials Project"}, {"formula": "RbF", "space_group": "Fm-3m", "share_of_atoms": 0.5, "formation_energy_eV_per_atom": -2.87, "structure_is_from": "the Materials Project"}], "energy_above_that_mixture_meV_per_atom": 46}, "structure": {"origin_choice": 2, "cell": {"a": 4.169, "c": 8.23}, "sites": [["Rb", "2c", 0.25, 0.25, 0.3216], ["Na", "2c", 0.25, 0.25, 0.9151], ["F", "2a", 0.75, 0.25, 0], ["F", "2c", 0.25, 0.25, 0.6505]], "relaxed_in": "r²SCAN", "before_relaxation": {"source": "a calculated one from the Alexandria database", "space_group": "P4/nmm", "origin_choice": 2, "cell": {"a": 4.235, "c": 8.5}, "sites": [["Rb", "2c", 0.25, 0.25, 0.3288], ["Na", "2c", 0.25, 0.25, 0.9132], ["F", "2a", 0.75, 0.25, 0], ["F", "2c", 0.25, 0.25, 0.6515]]}}, "notes_on_the_results": {"notes": ["Through its 5 F, Na shares edges with 4 Na, and corners with 4 Na (Na–F–Na 143°). That count leaves out Rb.", "Learned potentials relaxed some other structures of this formula and put them higher, and DFT didn't calculate them. The nearest is in space group C2/c, and is estimated to lie about 85 meV per atom higher.", "The relaxed crystal is itself among the listed phases, one from Alexandria.", "No moments survive from a start with parallel spins.", "The band gap is indirect, from a point near k = (0.29, 0.29, 0) to Γ. The least direct gap lies at Γ. Here k is in the reciprocal axes of the conventional cell."]}, "run_times": {"relaxation_and_ground_state": ["The learned potential PET-MAD, first guess at the structure, which DFT may not use (8 atoms): 10 s on 4 vCPUs (AMD EPYC).", "r²SCAN single point, 2 runs (8 atoms): 9 s (64 k-points, spin-polarised) and 9 s (294 k-points) on 4 vCPUs (Intel Xeon).", "r²SCAN relaxation (8 atoms, 64 k-points, 4 steps): 8 s on 4 vCPUs (Intel Xeon).", "r²SCAN single point with band energies, 2 runs (8 atoms, 64 k-points): 6 s (bands at 10 k-points) and 10 s (bands at 64 k-points) on 4 vCPUs (Intel Xeon).", "Together these used 3.5 vCPU-minutes."]}}